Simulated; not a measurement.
{"formula": "Na2Cu3Ge4O12", "space_group": "P-1", "property": "lattice thermal conductivity", "of": {"temperature_K": 300}, "method": {"name": "the phonons' Boltzmann equation with three-phonon, four-phonon and isotope scattering but none by spins, and wave-like tunnelling between branches, on forces from r²SCAN", "program": "The DFT code, phono3py 4.13 and FourPhonon 1.3, with our own scripts for the force constants", "known_error": "In our test of r²SCAN near 300 K on 44 crystals that are bonded in three dimensions, it lay typically 13% above single crystals' measured values and 50% above polycrystals', and one in ten was off by a factor of 2. None of those was a metal or a magnet, or held hydrogen."}, "notes": ["The conductivity is a mean over directions, for the perfect lattice as it is at 0 K, whether or not that survives to this temperature.", "The force constants were fitted to the forces in 142 randomly displaced supercells, with Born charges found by perturbation theory with PBEsol+U, on the crystal as relaxed in that, with a U of 7 eV on Cu.", "The forces are those of the ferrimagnetic state that was calculated, at 0 K. Heat that the spins carry is left out, and so is their scattering of phonons. That scattering would lower the lattice's part, above all where the spins are disordered. In our test at 300 K, MnF₂, MnO and MnTe, and NiO and Fe₂O₃ with a U, came out at 0.7 to 1.4 times their measured conductivities, but Cr₂O₃ at 3.4 times.", "The strongest bonds set the cubic forces' share, which says little of a loosely held atom.", "The carriers' medians are weighted by the heat that each mode carries, and that of the free path needn't be the product of the other two. These medians follow whichever modes still carry the heat, so more scattering can raise them.", "The carriers' speed along a direction is only its part that way, and the figures that name no direction are of the mean.", "Branches are counted from the lowest at each wavevector.", "The phonons' mesh has 315 wavevectors, and a listed mode's share of the heat is that of all its equivalent wavevectors together. The modes nearest Γ also stand for the longer waves that the mesh misses, so their shares, and those of the lowest frequencies, depend on the mesh. The four-phonon rates are sampled at random, so the lifetime and share of a mode that is scattered mostly that way can be far off.", "Tunnelling between branches is in the conductivity, and is left out of the shares of the heat and of the medians.", "An element's sites are numbered in the order in which the structure lists them.", "The heat capacity and the diffusivity too are the vibrations' alone.", "Wavevectors q are in the reciprocal axes of the conventional cell.", "The remaining notes are on the crystal's structure and ground state.", "r²SCAN can choose the wrong magnetic order, or give one to a crystal that really has none."], "caution": "The crystal's structure or ground state is in some doubt; see the notes after the results.", "structure": {"cell": {"a": 5.49, "b": 6.261, "c": 7.665, "alpha": 87.75, "beta": 77.62, "gamma": 87.68}, "sites": [["Na", "2i", 0.0892, 0.2467, 0.5949], ["Cu", "1a", 0, 0, 0], ["Cu", "2i", 0.4934, 0.8386, 0.1785], ["Ge", "2i", 0.2447, 0.3964, 0.1823], ["Ge", "2i", 0.3072, 0.7804, 0.6275], ["O", "2i", 0.0632, 0.5964, 0.6802], ["O", "2i", 0.2344, 0.9927, 0.7749], ["O", "2i", 0.2678, 0.171, 0.0517], ["O", "2i", 0.2789, 0.6528, 0.0922], ["O", "2i", 0.298, 0.8826, 0.4159], ["O", "2i", 0.4163, 0.3619, 0.3559]], "relaxed_in": "r²SCAN", "starting_structure": "a measured one from the Crystallography Open Database"}, "values": {"conductivity_W_per_m_K": 3.1, "conductivity_by_axis_W_per_m_K": {"a": 3.8, "b": 2.3, "c": 3.1}, "principal_conductivities_W_per_m_K": [1.6, 3.4, 4.3], "isotopically_pure_conductivity_W_per_m_K": 3.1, "conductivity_in_100_nm_grains_W_per_m_K": 2.5, "conductivity_by_axis_within_one_100_nm_grain_W_per_m_K": {"a": 3.0, "b": 1.9, "c": 2.4}, "frequency_below_which_heat_is_carried_in_100_nm_grains_cm-1": {"50%": 64, "90%": 229}, "percent_of_heat_by_the_lowest_three_branches_in_100_nm_grains": 57, "lattice_thermal_diffusivity_mm2_per_s": 1.2, "isochoric_heat_capacity_MJ_per_m3_K": 2.55, "heat_carriers": {"median_free_path_nm": 18, "median_speed_km_per_s": 2.5, "median_lifetime_ps": 7.0, "percent_of_heat_capacity_that_carries_half_the_heat": 0.77}, "heat_carriers_along_the_best_direction": {"median_speed_km_per_s": 2.0, "median_lifetime_ps": 6.2, "percent_of_heat_capacity_that_carries_half_the_heat": 0.67}, "heat_carriers_along_the_worst_direction": {"median_speed_km_per_s": 1.1, "median_lifetime_ps": 5.6, "percent_of_heat_capacity_that_carries_half_the_heat": 0.65}, "frequency_below_which_heat_is_carried_cm-1": {"50%": 50, "90%": 201}, "percent_of_heat_by_frequency_cm-1": {"0 to 50": 50, "50 to 100": 24, "100 to 150": 9, "150 to 200": 6, "200 to 250": 4, "250 to 300": 2, "over 300": 4}, "percent_of_heat_by_branch": {"1": 20, "2": 32, "3": 15, "4": 3, "5": 3, "6": 2, "7 to 63": 25}, "modes_that_carry_the_most_heat": [{"branch": 3, "at": "q = (1/9, 0, 0)", "equivalent_wavevectors": 2, "frequency_cm-1": 44, "speed_km_per_s": 6.5, "lifetime_ps": 12, "percent_of_heat": 3.2}, {"branch": 2, "at": "q = (0, 0, 1/5)", "equivalent_wavevectors": 2, "frequency_cm-1": 28, "speed_km_per_s": 3.1, "lifetime_ps": 38, "percent_of_heat": 3.0}, {"branch": 2, "at": "q = (0, 1/7, 0)", "equivalent_wavevectors": 2, "frequency_cm-1": 21, "speed_km_per_s": 3.2, "lifetime_ps": 40, "percent_of_heat": 3.0}, {"branch": 2, "at": "q = (1/9, 0, 0)", "equivalent_wavevectors": 2, "frequency_cm-1": 20, "speed_km_per_s": 3.0, "lifetime_ps": 48, "percent_of_heat": 2.7}, {"branch": 2, "at": "q = (1/9, 0, 1/5)", "equivalent_wavevectors": 2, "frequency_cm-1": 31, "speed_km_per_s": 3.2, "lifetime_ps": 31, "percent_of_heat": 2.5}, {"branch": 3, "at": "q = (0, 1/7, 0)", "equivalent_wavevectors": 2, "frequency_cm-1": 33, "speed_km_per_s": 4.8, "lifetime_ps": 13, "percent_of_heat": 2.1}, {"branch": 2, "at": "q = (1/9, 1/7, 1/5)", "equivalent_wavevectors": 2, "frequency_cm-1": 43, "speed_km_per_s": 3.4, "lifetime_ps": 23, "percent_of_heat": 1.7}, {"branch": 1, "at": "q = (0, 1/7, 0)", "equivalent_wavevectors": 2, "frequency_cm-1": 18, "speed_km_per_s": 2.5, "lifetime_ps": 35, "percent_of_heat": 1.6}], "heat_capacity_weighted_anharmonic_linewidth_percent_of_frequency": 2.9, "cubic_forces_at_classical_thermal_displacements_percent_of_harmonic": 17, "four_phonon_percent_of_heat_carrying_phonons_scattering": 21, "tunnelling_percent_of_conductivity": 18}, "ground_state": {"method": "r²SCAN", "program": "dft", "energy_above_hull_meV_per_atom": 32, "magnetic_order": "ferrimagnetic", "kind_of_order_is_decided_in_this_method": false}, "notes_on_the_results": {"notes": ["The direction of the lowest principal value lies 32° from the normal to a and c.", "The conductivity would be 25% higher without four-phonon scattering, and unchanged in the relaxation-time approximation.", "Our own correction for the longest sound waves, which phono3py's mesh samples poorly, gives 13% of the conductivity.", "The grains' walls are taken to scatter every phonon. The conductivity in grains includes 0.56 W/(m K) of tunnelling, which was calculated again with the walls' scattering added to the modes' widths. The values by axis within one grain include tunnelling.", "Tunnelling isn't calculated again for the mean values without four-phonon scattering and with one isotope of each element, but is held at 0.56 W/(m K).", "By the fitted force constants, the lowest optical mode at Γ is 66 cm⁻¹, with 58% of its kinetic energy on Ge (33% on Ge1 and 25% on Ge2) and 31% on O (12% on O1); and the lowest mode of the waves that double the cell, at q = (0, 1/2, 0), is 40 cm⁻¹, with 39% of its kinetic energy on Cu (30% on Cu1), 31% on Ge (16% on Ge1 and 15% on Ge2) and 23% on O. A mode can be low because its atoms are heavy, so these shares needn't show which atom is held most loosely.", "A separate calculation of its harmonic spectrum, by frozen waves, found no imaginary mode at its own wavevectors.", "The remaining notes are on the crystal's structure and ground state.", "The magnetic order is undecided, since the lowest states are too close to rank with confidence.", "The gap depends on the order: in r²SCAN and on the same k-points, another state, with opposed spins and no net moment, has a gap that is 0.14 eV wider.", "Without a U, the gap in r²SCAN of a compound with moments on an open d shell can be several times too narrow."]}, "run_times": {"this_property": ["Drawing of randomly displaced supercells: 3 s on 4 vCPUs (AMD EPYC).", "r²SCAN single point, 146 runs (spin-polarised): from 16 s (84 atoms, 4 k-points) to 2.1 min (105 atoms, 18 k-points) on 16 vCPUs, summing to 2.0 h.", "PBEsol+U single point, 4 runs (21 atoms, spin-polarised): from 7 s (24 k-points, light settings) to 22 s (40 k-points) on 4 vCPUs (AMD EPYC), summing to 57 s.", "PBEsol+U single point (21 atoms, 160 k-points, spin-polarised): 31 s on 16 vCPUs (Intel Xeon).", "PBEsol+U search for the lowest filling of the orbitals, 2 runs (21 atoms, 12 k-points, spin-polarised, light settings): 7 to 15 s each on 4 vCPUs (AMD EPYC).", "PBEsol+U relaxation (21 atoms, 40 k-points, spin-polarised, 7 steps): 22 s on 16 vCPUs (Intel Xeon).", "PBEsol+U single point with band energies, 3 runs (21 atoms, 160 k-points, spin-polarised): from 27 s (bands at 15 k-points) to 58 s (bands at 157 k-points) on 16 vCPUs (Intel Xeon), summing to 1.9 min.", "PBEsol+U DFPT permittivity and Born charges with their ground state (21 atoms, 60 k-points, further k-points of its own for the field's response, spin-polarised): 2.1 min on 16 vCPUs (Intel Xeon).", "phono3py and FourPhonon, phonon Boltzmann transport with three-phonon scattering and randomly sampled four-phonon processes, after a fit of force constants to given forces (21 atoms, 315 three-phonon q-points): 20 min on 16 vCPUs (AMD EPYC).", "Together these used 40 vCPU-hours."]}}